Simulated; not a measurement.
{"formula": "Zr3RhPd2Al3", "space_group": "P-62m", "property": "Bader charges", "method": {"name": "r²SCAN, with Bader's analysis of the density", "program": "our DFT code", "known_error": "In our tests on over 100 crystals, our DFT code's and VASP's mean charges of an element differed by 0.01 e in the median, and by about 0.3 e at most, in perchlorates, where our DFT code's match a calculation with all the electrons."}, "notes": ["A Bader charge is not an oxidation state: in a salt it's usually smaller, and in an alloy it also counts how the atoms share the space.", "Our own script averages the atoms' charges, and gives any maximum of the density on a bond between two like atoms of a non-metal or metalloid to those atoms.", "Electrons between the atoms, as in an electride, count as an atom's unless the density has a maximum there."], "values": {"mean_charges_e": {"Zr": 1.62, "Rh": -3.43, "Pd": -2.5, "Al": 1.19}, "mean_basin_volumes_Å3": {"Zr": 14.5, "Rh": 29.9, "Pd": 26.8, "Al": 10.4}}, "structure": {"cell": {"a": 7.042, "c": 3.68}, "sites": [["Zr", "3f", 0.4058, 0, 0], ["Rh", "1a", 0, 0, 0], ["Pd", "2d", "1/3", "2/3", 0.5], ["Al", "3g", 0.7505, 0, 0.5]], "relaxed_in": "r²SCAN", "starting_structure": "a calculated one from the Open Quantum Materials Database"}, "ground_state": {"method": "r²SCAN", "program": "our DFT code", "energy_above_hull_meV_per_atom": 16, "magnetic_order": "none"}, "run_times": {"this_property": ["Our DFT code, r²SCAN single point with Bader charges (9 atoms, 686 k-points): 22 s on 4 vCPUs (AMD EPYC)."]}}